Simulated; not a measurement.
{"formula": "La4SiBr6", "space_group": "Pbam", "property": "electric field gradients and quadrupole couplings", "method": {"name": "r²SCAN+rVV10", "program": "dft", "known_error": "In our tests on 74 crystals, 83 quadrupole couplings of various elements lay typically 10% from the measured ones, and within 25% four times in five, though small ones can be far off."}, "notes": ["The gradients are for atoms at rest. Vzz is the tensor's principal value of largest size. A coupling is the size of eQVzz/h, for the isotope's tabulated quadrupole moment Q (Stone, IAEA, INDC(NDS)-0833, 2021). A site's number counts its element's sites in the structure's order."], "caution": "Some of these results are doubtful; see the notes after them.", "values": {"sites": {"La1": {"Vzz_1e21_V_per_m2": -7.88, "asymmetry": 0.15, "isotope": "139La", "quadrupole_coupling_size_MHz": 39.2, "highest_NQR_line_MHz": 8.39}, "La2": {"Vzz_1e21_V_per_m2": 7.79, "asymmetry": 0.05, "isotope": "139La", "quadrupole_coupling_size_MHz": 38.8, "highest_NQR_line_MHz": 8.31}, "Si": {"Vzz_1e21_V_per_m2": -0.56, "asymmetry": 0.2}, "Br1": {"Vzz_1e21_V_per_m2": -7.08, "asymmetry": 0.89, "Vzz_axis": "at 76° to its shortest bond (to La)", "isotope": "79Br", "quadrupole_coupling_size_MHz": 52.9, "highest_NQR_line_MHz": 29.7}, "Br2": {"Vzz_1e21_V_per_m2": -2.16, "asymmetry": 0.1, "Vzz_axis": "at 73° to its shortest bond (to La)", "isotope": "79Br", "quadrupole_coupling_size_MHz": 16.1, "highest_NQR_line_MHz": 8.07}, "Br3": {"Vzz_1e21_V_per_m2": -2.05, "asymmetry": 0.21, "Vzz_axis": "at 73° to its shortest bond (to La)", "isotope": "79Br", "quadrupole_coupling_size_MHz": 15.3, "highest_NQR_line_MHz": 7.69}}}, "structure": {"cell": {"a": 13.737, "b": 14.56, "c": 4.291}, "sites": [["La", "4g", 0.1134, 0.1682, 0], ["La", "4h", 0.1263, 0.9243, 0.5], ["Si", "2a", 0, 0, 0], ["Br", "4g", 0.2296, 0.35, 0], ["Br", "4h", 0.0107, 0.7413, 0.5], ["Br", "4h", 0.2471, 0.6007, 0.5]], "relaxed_in": "r²SCAN+rVV10", "starting_structure": "a guess, made by putting other elements into another crystal's structure, and relaxing or resizing it with learned potentials"}, "ground_state": {"method": "r²SCAN+rVV10", "program": "dft", "energy_above_hull_meV_per_atom": 44, "magnetic_order": "none"}, "notes_on_the_results": {"notes": ["By Löwdin's projections, Br1's p orbital along the axis of Vzz holds 1.87 electrons, and the two across it 1.78 each on average; Br2's p orbital along the axis of Vzz holds 1.79 electrons, and the two across it 1.78 each on average; Br3's p orbital along the axis of Vzz holds 1.79 electrons, and the two across it 1.78 each on average. These counts move charge from anions to cations, so they compare only between sites with like neighbours, and to about 0.03 electron. In our tests an imbalance of under 0.2 electron followed the gradient poorly.", "At La1, La2 and Si, a coarser mesh of k-points may change the gradient by up to a quarter, or by 0.04 × 10²¹ V/m² where it is small.", "Where the asymmetry is near 1, Vzz's sign and axis say little."]}, "run_times": {"this_property": ["r²SCAN+rVV10 single point with electric field gradients, 2 runs (22 atoms): 17 s (108 k-points) and 83 s (264 k-points) on 16 vCPUs.", "r²SCAN+rVV10 single point (22 atoms, 108 k-points): 67 s on 16 vCPUs (Intel Xeon).", "Together these used 45 vCPU-minutes."]}}